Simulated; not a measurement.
{"formula": "Ti4PdAu", "space_group": "P4/mmm", "property": "Bader charges", "method": {"name": "r²SCAN, with Bader's analysis of the density", "program": "our DFT code", "known_error": "In our tests on over 100 crystals, our DFT code's and VASP's mean charges of an element differed by 0.01 e in the median, and by about 0.3 e at most, in perchlorates, where our DFT code's match a calculation with all the electrons."}, "notes": ["A Bader charge is not an oxidation state: in a salt it's usually smaller, and in an alloy it also counts how the atoms share the space.", "Our own script averages the atoms' charges, and gives any maximum of the density on a bond between two like atoms of a non-metal or metalloid to those atoms.", "Electrons between the atoms, as in an electride, count as an atom's unless the density has a maximum there.", "The values leave out spin–orbit coupling."], "caution": "Some of these results are doubtful; see the notes after them.", "values": {"mean_charges_e": {"Ti": null, "Pd": -1.49, "Au": -1.39}, "mean_basin_volumes_Å3": {"Ti": 13.0, "Pd": 21.6, "Au": 23.5}, "electrons_outside_the_atoms_per_formula_unit": null}, "structure": {"cell": {"a": 3.071, "c": 10.48}, "sites": [["Ti", "2g", 0, 0, 0.3263], ["Ti", "2h", 0.5, 0.5, 0.1581], ["Pd", "1a", 0, 0, 0], ["Au", "1d", 0.5, 0.5, 0.5]], "relaxed_in": "r²SCAN", "starting_structure": "a calculated one from the Open Quantum Materials Database"}, "ground_state": {"method": "r²SCAN", "program": "our DFT code", "energy_above_hull_meV_per_atom": 38, "magnetic_order": "none"}, "notes_on_the_results": {"notes": ["The density has maxima away from the nuclei, whose 0.42 electrons per formula unit belong to no atom.", "Some are so faint that a small change of the density could remove them. Ti has +0.83 e with them and about +0.72 without, so its charge is not settled."]}, "run_times": {"this_property": ["Our DFT code, r²SCAN single point with Bader charges (6 atoms, 864 k-points): 31 s on 4 vCPUs (AMD EPYC)."]}}